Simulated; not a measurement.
{"material": "amorphous Ge₃₈In₁₉Se₄₃", "nominal_atomic_percent": {"Ge": 38.0, "In": 19.0, "Se": 43.0}, "how_its_cells_were_made": "A learned potential (a NEP) cooled 6 melts of about 100 atoms (starting temperature 1200 K) at 0.7 K/ps, under 0.3 GPa, and another, PET-MAD, annealed them. VASP, in r²SCAN+rVV10 without spin, then relaxed each glass's atoms and volume at 0 K. The melts were cooled under a load, which was chosen to bring six trial glasses near their measured densities. So fast a quench leaves more disorder than a real glass has, and the composition may really crystallise or unmix.", "cells": 6, "density": {"method": "The volume that VASP's r²SCAN+rVV10 gave after the learned potential's quench.", "known_error": "It was about 4% under the measured density in 32 chalcogenide glasses and films.", "g_per_cm3": 5.28}, "thermal_conductivity": {"method": "Calculated by the harmonic theory of Allen and Feldman, in r²SCAN+rVV10 without spin, by our plane-wave PAW DFT code. That relaxed each cell's atoms again at its volume, to 0.003 eV/Å, and found its force constants by perturbation theory, at 300 eV and Γ. They were interpolated to 4×4×4 wavevectors. The long-ranged forces of the Born charges are left out in every cell, and the levels there are smeared by 0.05 eV. A mode's diffusivity sums its couplings to the others by the heat flux, and we gave that sum's delta function a Gaussian's standard deviation of 0.39 to 0.41 meV, which is four spacings of the lower half of the modes. The modes have Bose–Einstein statistics, and the structure is frozen at every temperature. Anharmonicity, the long free paths of sound waves, any electrons' heat and a film's interfaces are left out.", "known_error": "It usually reads low, and it failed its check on changes. For about 35 chalcogenide glasses and films at room temperature, it gave a median of about 0.75 of the measured value, and 0.6 to 1.15 for eight in ten. Most bulk selenides read about 0.7, as did Ge₂Sb₂Te₅, the best-measured film, while one laboratory's films and two Te-rich glasses mostly read high. It followed the changes among bulk Ge–Ga–Se glasses, but among like tellurides it did worse than assuming none. Other temperatures are unchecked, and many such glasses soften or crystallise below 600 K.", "numerical_tests": "In tests on about ten chalcogenide cells, another k-point moved the value at 300 K by up to 4%, and the recommended 500 eV by about 1% at most. Leaving out the Born charges' forces lowered it by 2 to 6%. VASP's force constants, with our own sum, gave 7% more in one cell. Twice the atoms moved GeSe₂'s by −1 ± 3%.", "cautions": ["Some of these results are doubtful; see the notes after them."], "at_300_k_w_per_m_k": 0.218, "its_standard_error_over_the_cells": 0.005, "by_cell_at_300_k_w_per_m_k": {"1": 0.241, "2": 0.219, "3": 0.204, "4": 0.217, "5": 0.218, "6": 0.21}, "thermal_diffusivity_at_300_k_mm2_per_s": 0.144, "by_temperature_w_per_m_k": {"100 K": 0.193, "150 K": 0.207, "200 K": 0.213, "250 K": 0.217, "300 K": 0.218, "400 K": 0.22, "500 K": 0.221, "600 K": 0.221}, "notes_on_the_results": {"cautions": ["In cell 1, some interpolated modes away from Γ are imaginary, and are left out.", "Cell 3: Its response to a field was very uneven, or off by over 10% by the program's estimate, so it was run again without the field.", "Cell 5: Its response to a field was very uneven, or off by over 10% by the program's estimate, so it was run again without the field.", "Cell 6: Its response to a field was very uneven, or off by over 10% by the program's estimate, so it was run again without the field."]}}, "minimum_thermal_conductivity": {"method": "Cahill and Pohl's formula, for comparison, with the speeds of sound from Voigt's averages of VASP's r²SCAN+rVV10 elastic constants. For those a learned potential proposed how the ions follow a strain.", "known_error": "It reads high. For about 35 chalcogenides, the value at 300 K was a median 1.3 times the measured one, and 1.1 to 2.1 for eight in ten. Such cells' Young's moduli average about 14% under the measured ones, so the speeds are probably a little low.", "longitudinal_and_transverse_speeds_km_per_s": [3.17, 1.73], "at_300_k_w_per_m_k": 0.41, "at_high_temperature_w_per_m_k": 0.42}, "thermodynamics": {"method": "Our harmonic sums over the same r²SCAN+rVV10 modes of our DFT code, at constant volume.", "known_error": "They weren't checked against measurements. They leave out anharmonicity, expansion, the glass transition and the configurational entropy.", "heat_capacity_j_per_g_k": {"100 K": 0.215, "150 K": 0.254, "200 K": 0.271, "250 K": 0.281, "300 K": 0.286, "400 K": 0.292, "500 K": 0.294, "600 K": 0.296}, "vibrational_entropy_at_300_k_j_per_k_and_mole_of_atoms": 41.0, "zero_point_energy_mev_per_atom": 25.2}, "vibrations": {"method": "Our sums over the same harmonic r²SCAN+rVV10 modes and Allen–Feldman diffusivities of our DFT code, with the cells pooled. A participation ratio is 1 where all atoms share a mode's energy equally.", "known_error": "They weren't checked against measurements. In four cells of various glasses, VASP's wavenumbers agreed within about 5 cm⁻¹ (root mean square). So small a cell describes the lowest band poorly, and overstates a localised mode's participation ratio.", "columns": ["per cent of the modes", "their mean diffusivity in mm²/s", "per cent of the conductivity at 300 K", "their mean participation ratio at Γ"], "by_wavenumber_per_cm": {"0 to 20": [1.2, 0.706, 5.9, 0.13], "20 to 40": [6.7, 0.337, 16.2, 0.35], "40 to 60": [11.3, 0.258, 21.0, 0.43], "60 to 80": [11.7, 0.221, 18.6, 0.49], "80 to 100": [10.4, 0.163, 12.1, 0.46], "100 to 120": [8.0, 0.121, 6.9, 0.36], "120 to 140": [5.7, 0.099, 4.0, 0.3], "140 to 160": [6.4, 0.091, 4.1, 0.28], "160 to 180": [7.0, 0.075, 3.6, 0.26], "180 to 200": [7.2, 0.064, 3.1, 0.28], "200 to 220": [7.0, 0.048, 2.2, 0.23], "220 to 240": [6.0, 0.031, 1.2, 0.18], "240 to 260": [5.4, 0.022, 0.8, 0.13], "260 to 280": [4.0, 0.011, 0.3, 0.08], "280 to 300": [1.7, 0.005, 0.1, 0.05], "300 to 320": [0.3, 0.0, 0.0, 0.03]}}, "run_times": ["r²SCAN+rVV10 relaxation, perturbation theory and Allen–Feldman sums in our DFT code, 6 runs (97 to 103 atoms): 678 to 901 s each on 16 vCPUs (AMD EPYC).", "r²SCAN+rVV10 relaxation, perturbation theory with a field and Allen–Feldman sums in our DFT code, 3 runs (97 to 103 atoms): 796 to 1,061 s each on 16 vCPUs (AMD EPYC, Intel Xeon)."]}